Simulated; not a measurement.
{"material": "amorphous La₈₂Zr₁₈ oxide", "nominal_atomic_percent": {"La": 31.66, "O": 61.39, "Zr": 6.95}, "how_its_cells_were_made": "The learned potential PET-MAD-S 1.6 cooled 6 melts of about 101 atoms (starting temperature 3500 to 4000 K) at 77 to 250 K/ps, with its pressure corrected to DFT's, to 45% of their starting temperature, and then to 300 K in a few ps. VASP, in r²SCAN+rVV10 without spin, then relaxed each glass's atoms and volume at 0 K. Springs kept the hot anions from pairing. So fast a quench leaves more disorder than a real glass has, and the composition may really crystallise or unmix.", "cell": "Number 1 of 6. One cell's values scatter about the glass's.", "atoms_in_the_cell": {"La": 32, "O": 62, "Zr": 7}, "structure": {"method": "A learned potential's quench, last relaxed in r²SCAN+rVV10 by our DFT code.", "cubic_cell_side_angstrom": 11.77, "positions_angstrom": {"La": [[5.03, 5.98, 9.22], [2.2, 2.99, 2.5], [4.52, 7.35, 5.81], [4.08, 9.65, 8.34], [6.63, 9.06, 3.44], [9.28, 5.0, 7.79], [0.12, 6.14, 3.01], [10.71, 7.07, 10.25], [10.39, 9.31, 1.36], [4.07, 0.03, 1.73], [4.06, 0.22, 5.49], [9.16, 10.31, 9.87], [7.64, 0.77, 1.08], [10.89, 3.18, 11.56], [2.99, 4.51, 5.71], [0.21, 2.44, 6.27], [10.14, 2.9, 3.1], [0.35, 11.45, 3.66], [2.17, 8.91, 11.22], [2.48, 8.71, 2.99], [5.93, 9.41, 11.64], [0.69, 7.63, 6.36], [0.69, 0.25, 11.5], [2.83, 1.75, 8.47], [6.13, 3.13, 7.16], [8.43, 6.14, 1.34], [8.54, 0.55, 5.47], [4.88, 6.03, 2.01], [5.98, 2.9, 3.63], [0.48, 10.89, 7.79], [4.62, 2.9, 11.48], [7.48, 8.78, 7.25]], "O": [[6.36, 1.39, 5.43], [9.86, 11.46, 7.85], [5.57, 7.76, 7.93], [10.73, 1.27, 4.72], [10.13, 0.84, 10.74], [9.12, 8.19, 8.84], [6.86, 7.39, 5.33], [6.93, 5.3, 3.12], [8.22, 9.98, 5.32], [3.76, 9.55, 1.06], [11.38, 9.82, 5.79], [8.9, 3.55, 0.81], [2.02, 9.17, 7.36], [0.57, 4.47, 1.35], [8.2, 1.73, 3.27], [3.82, 1.61, 3.56], [6.74, 10.33, 9.25], [8.37, 10.23, 0.27], [2.04, 10.98, 9.8], [2.0, 6.82, 4.66], [9.76, 5.23, 3.36], [9.86, 2.78, 7.06], [4.97, 2.44, 9.21], [8.88, 5.75, 10.82], [1.75, 0.57, 6.45], [6.55, 7.69, 1.32], [9.73, 7.17, 5.71], [4.6, 7.83, 3.49], [8.76, 7.91, 3.19], [0.13, 1.46, 8.67], [0.85, 10.42, 1.37], [11.2, 9.45, 10.75], [2.07, 7.02, 1.27], [11.48, 6.07, 8.02], [2.69, 10.85, 3.74], [7.68, 1.28, 8.24], [1.43, 6.95, 10.29], [2.59, 6.38, 7.45], [2.62, 1.58, 0.41], [3.07, 4.75, 10.09], [10.63, 7.05, 0.93], [4.58, 0.12, 8.09], [3.32, 4.45, 1.0], [9.98, 10.62, 3.28], [7.09, 2.04, 10.83], [0.82, 3.8, 4.33], [6.09, 4.88, 11.56], [11.74, 1.61, 1.84], [4.98, 9.68, 6.02], [7.12, 4.67, 8.85], [9.5, 3.42, 9.64], [4.27, 8.22, 10.32], [7.97, 4.57, 5.89], [4.95, 5.13, 6.9], [4.11, 4.5, 3.68], [11.67, 8.44, 3.46], [5.38, 0.02, 11.24], [0.35, 4.68, 10.45], [3.91, 2.48, 6.49], [5.7, 2.02, 1.58], [6.21, 10.92, 2.15], [1.67, 3.7, 7.63]], "Zr": [[9.79, 1.56, 8.74], [7.73, 3.99, 10.7], [8.22, 6.05, 4.61], [6.12, 0.59, 9.41], [1.83, 5.43, 0.01], [1.51, 5.34, 8.77], [9.92, 9.0, 4.61]]}}, "density": {"method": "The volume that VASP's r²SCAN+rVV10 gave after the learned potential's quench.", "known_error": "It was 4% from the measured density (root mean square) in 45 oxide glasses and dense films.", "g_per_cm3": 6.19}, "thermal_conductivity": {"method": "Calculated by the harmonic theory of Allen and Feldman, in r²SCAN+rVV10 without spin, by our plane-wave PAW DFT code. That relaxed the cell's atoms again at its volume, to 0.003 eV/Å, and found its force constants by perturbation theory, at 500 eV and Γ. They were interpolated to 4×4×4 wavevectors, with the long-ranged forces of the Born charges. A mode's diffusivity sums its couplings to the others by the heat flux, and we gave that sum's delta function a Gaussian's standard deviation of 0.83 meV, which is four spacings of the lower half of the modes. The modes have Bose–Einstein statistics, and the structure is frozen at every temperature. Anharmonicity, the long free paths of sound waves, any electrons' heat and a film's interfaces are left out.", "known_error": "It usually reads low, and it failed its check on films. For about 55 bulk oxide glasses at room temperature, it gave a median 0.8 of the measured value, and 0.65 to 1.1 for eight in ten. About a quarter of those were measured as diffusivities, which we multiplied by our own heat capacities. For 19 oxide and nitride films the median was 0.8 too, but that range was 0.5 to 1.6, and it predicted the changes between one laboratory's films no better than assuming none. In–Zn and In–Ga–Zn oxides read 0.45 to 0.75, and no oxide of Hf or Zr could be checked. Other temperatures are nearly unchecked, and the cold values can be much lower still, as Si₃N₄'s was at 100 K.", "at_300_k_w_per_m_k": 0.742, "along_x_y_and_z_at_300_k_w_per_m_k": [0.749, 0.728, 0.749], "by_temperature_w_per_m_k": {"100 K": 0.427, "150 K": 0.564, "200 K": 0.651, "250 K": 0.706, "300 K": 0.742, "400 K": 0.783, "500 K": 0.805, "600 K": 0.817}}, "dielectric_response": {"method": "Perturbation theory in r²SCAN+rVV10 by our DFT code, on a shifted 2×2×2 mesh, with the ions' part from the harmonic modes at Γ. One soft mode can dominate that part in a cell.", "known_error": "These weren't themselves checked against measurements. In 356 oxide cells both constants were a median 2% above those of a method in VASP, whose static constant erred by about 25% against measured oxides. That one was 1.6 to 1.8 times too high for five of nine films with much La or Zr, and only 0.4 to 0.6 of the four highest measured constants, those of Nb₂O₅, SrTa₂O₆, LaLuO₃ and a bismuth borate.", "electronic_dielectric_constant": 4.4, "static_dielectric_constant": 29.9, "mean_born_charges_e": {"La": 4.1, "O": -2.67, "Zr": 4.94}}, "notes_on_the_results": {"remarks": ["1 of the 6 melts showed Bragg peaks at first, and ended amorphous only when cooled again, faster."]}, "run_times": ["r²SCAN+rVV10 relaxation, perturbation theory with a field and Allen–Feldman sums in our DFT code (101 atoms): 721 s on 16 vCPUs (AMD EPYC)."]}